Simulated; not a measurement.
{"formula": "Li6Si2O7", "space_group": "P-42_1m", "property": "infrared spectrum", "method": {"name": "r²SCAN, from the harmonic vibrations at Γ and the Born charges", "program": "dft", "known_error": "In our tests of r²SCAN on 200 measured infrared and Raman lines of 41 crystals, half of the frequencies were within 1.6% and nine in ten within 7%, soft ones worst, but no intensity was compared with a measurement."}, "notes": ["By symmetry, the optical modes are 13A1 + 9B1, seen in Raman spectra alone; 12B2 + 22E, seen in both Raman and infrared spectra; and 9A2, seen in neither.", "Only a few kinds of bond are examined in naming a mode's motion, so it may also stretch others.", "The lines are at their harmonic, transverse frequencies. Stability away from Γ wasn't calculated. Intensities are areas, averaged over directions and for a mole of the formula as it's written. A relative one has the largest as 100, and is null where symmetry forbids the line. Brackets give the direction of the field that is absorbed. Only the main shares of the kinetic energy are given.", "The remaining notes are on the crystal's structure and ground state.", "The gap in r²SCAN is typically 20 to 30% too narrow, by our tests."], "caution": "Some of these results are doubtful; see the notes after them.", "structure": {"cell": {"a": 7.693, "c": 4.83}, "sites": [["Li", "4e", 0.1109, 0.6109, 0.1854], ["Li", "8f", 0.0827, 0.136, 0.2036], ["Si", "4e", 0.3558, 0.8558, 0.3212], ["O", "2c", 0, 0.5, 0.8157], ["O", "4e", 0.3692, 0.8692, 0.656], ["O", "8f", 0.0985, 0.1635, 0.7897]], "relaxed_in": "r²SCAN", "starting_structure": "a measured one from the Crystallography Open Database"}, "values": {"infrared_active_lines": 34, "strongest_line_cm-1": 330, "its_intensity_km_per_mol": 1077, "total_intensity_km_per_mol": 8390, "highest_polar_longitudinal_frequency_cm-1": 1073, "lines": [{"frequency_cm-1": 132, "symmetry": "E (⊥ c)", "relative_intensity": 0, "raman_active": true, "kinetic_energy": "O 86%", "motion": "bends Si₂O₇ groups"}, {"frequency_cm-1": 156, "symmetry": "E (⊥ c)", "relative_intensity": 2, "raman_active": true, "kinetic_energy": "O 69%, Si 16%", "motion": "turns Si₂O₇ groups"}, {"frequency_cm-1": 179, "symmetry": "A2", "relative_intensity": null, "raman_active": false, "kinetic_energy": "O 70%, Li 20%", "motion": "turns Si₂O₇ groups"}, {"frequency_cm-1": 181, "symmetry": "A1", "relative_intensity": null, "raman_active": true, "kinetic_energy": "O 53%, Si 35%", "motion": "shifts Si₂O₇ groups"}, {"frequency_cm-1": 196, "symmetry": "E (⊥ c)", "relative_intensity": 13, "raman_active": true, "kinetic_energy": "O 50%, Li 34%, Si 16%"}, {"frequency_cm-1": 212, "symmetry": "B1", "relative_intensity": null, "raman_active": true, "kinetic_energy": "O 57%, Li 25%, Si 18%", "motion": "turns Si₂O₇ groups"}, {"frequency_cm-1": 219, "symmetry": "E (⊥ c)", "relative_intensity": 18, "raman_active": true, "kinetic_energy": "Li 63%, O 32%"}, {"frequency_cm-1": 232, "symmetry": "B1", "relative_intensity": null, "raman_active": true, "kinetic_energy": "O 82%, Li 18%", "motion": "bends Si₂O₇ groups"}, {"frequency_cm-1": 236, "symmetry": "E (⊥ c)", "relative_intensity": 2, "raman_active": true, "kinetic_energy": "O 63%, Li 21%, Si 16%"}, {"frequency_cm-1": 246, "symmetry": "A1", "relative_intensity": null, "raman_active": true, "kinetic_energy": "O 60%, Li 31%", "motion": "bends Si₂O₇ groups"}, {"frequency_cm-1": 255, "symmetry": "B1", "relative_intensity": null, "raman_active": true, "kinetic_energy": "O 46%, Li 42%"}, {"frequency_cm-1": 260, "symmetry": "A2", "relative_intensity": null, "raman_active": false, "kinetic_energy": "O 87%", "motion": "bends Si₂O₇ groups"}, {"frequency_cm-1": 273, "symmetry": "E (⊥ c)", "relative_intensity": 10, "raman_active": true, "kinetic_energy": "Li 84%"}, {"frequency_cm-1": 283, "symmetry": "B2 (∥ c)", "relative_intensity": 7, "raman_active": true, "kinetic_energy": "Li 57%, O 37%"}, {"frequency_cm-1": 290, "symmetry": "E (⊥ c)", "relative_intensity": 2, "raman_active": true, "kinetic_energy": "Li 62%, O 34%"}, {"frequency_cm-1": 291, "symmetry": "B1", "relative_intensity": null, "raman_active": true, "kinetic_energy": "Li 79%, O 19%"}, {"frequency_cm-1": 295, "symmetry": "A1", "relative_intensity": null, "raman_active": true, "kinetic_energy": "O 50%, Li 41%"}, {"frequency_cm-1": 307, "symmetry": "B2 (∥ c)", "relative_intensity": 0, "raman_active": true, "kinetic_energy": "O 54%, Li 41%", "motion": "bends Si₂O₇ groups"}, {"frequency_cm-1": 310, "symmetry": "E (⊥ c)", "relative_intensity": 7, "raman_active": true, "kinetic_energy": "Li 80%, O 19%"}, {"frequency_cm-1": 330, "symmetry": "B2 (∥ c)", "relative_intensity": 100, "raman_active": true, "kinetic_energy": "Li 54%, O 38%"}, {"frequency_cm-1": 330, "symmetry": "E (⊥ c)", "relative_intensity": 27, "raman_active": true, "kinetic_energy": "Li 54%, O 35%"}, {"frequency_cm-1": 334, "symmetry": "A2", "relative_intensity": null, "raman_active": false, "kinetic_energy": "O 56%, Li 24%, Si 19%"}, {"frequency_cm-1": 339, "symmetry": "A2", "relative_intensity": null, "raman_active": false, "kinetic_energy": "Li 62%, O 30%"}, {"frequency_cm-1": 339, "symmetry": "A1", "relative_intensity": null, "raman_active": true, "kinetic_energy": "Li 51%, O 49%"}, {"frequency_cm-1": 344, "symmetry": "E (⊥ c)", "relative_intensity": 6, "raman_active": true, "kinetic_energy": "O 53%, Li 44%"}, {"frequency_cm-1": 366, "symmetry": "B1", "relative_intensity": null, "raman_active": true, "kinetic_energy": "O 57%, Li 43%"}, {"frequency_cm-1": 376, "symmetry": "B2 (∥ c)", "relative_intensity": 32, "raman_active": true, "kinetic_energy": "O 54%, Li 33%"}, {"frequency_cm-1": 382, "symmetry": "A2", "relative_intensity": null, "raman_active": false, "kinetic_energy": "Li 88%"}, {"frequency_cm-1": 393, "symmetry": "A1", "relative_intensity": null, "raman_active": true, "kinetic_energy": "Li 82%"}, {"frequency_cm-1": 400, "symmetry": "A1", "relative_intensity": null, "raman_active": true, "kinetic_energy": "Li 59%, O 39%"}, {"frequency_cm-1": 402, "symmetry": "E (⊥ c)", "relative_intensity": 60, "raman_active": true, "kinetic_energy": "Li 62%, O 33%"}, {"frequency_cm-1": 424, "symmetry": "E (⊥ c)", "relative_intensity": 2, "raman_active": true, "kinetic_energy": "Li 50%, O 49%"}, {"frequency_cm-1": 425, "symmetry": "B2 (∥ c)", "relative_intensity": 0, "raman_active": true, "kinetic_energy": "Li 89%"}, {"frequency_cm-1": 429, "symmetry": "B2 (∥ c)", "relative_intensity": 0, "raman_active": true, "kinetic_energy": "O 82%", "motion": "bends Si₂O₇ groups"}, {"frequency_cm-1": 443, "symmetry": "E (⊥ c)", "relative_intensity": 5, "raman_active": true, "kinetic_energy": "Li 48%, O 39%"}, {"frequency_cm-1": 465, "symmetry": "E (⊥ c)", "relative_intensity": 9, "raman_active": true, "kinetic_energy": "Li 54%, O 36%"}, {"frequency_cm-1": 472, "symmetry": "A1", "relative_intensity": null, "raman_active": true, "kinetic_energy": "Li 61%, O 38%"}, {"frequency_cm-1": 476, "symmetry": "A2", "relative_intensity": null, "raman_active": false, "kinetic_energy": "Li 71%, O 22%"}, {"frequency_cm-1": 477, "symmetry": "B1", "relative_intensity": null, "raman_active": true, "kinetic_energy": "Li 91%"}, {"frequency_cm-1": 482, "symmetry": "A1", "relative_intensity": null, "raman_active": true, "kinetic_energy": "O 54%, Li 44%"}, {"frequency_cm-1": 492, "symmetry": "B2 (∥ c)", "relative_intensity": 0, "raman_active": true, "kinetic_energy": "Li 87%"}, {"frequency_cm-1": 494, "symmetry": "B1", "relative_intensity": null, "raman_active": true, "kinetic_energy": "O 73%, Si 20%", "motion": "bends Si₂O₇ groups"}, {"frequency_cm-1": 497, "symmetry": "E (⊥ c)", "relative_intensity": 86, "raman_active": true, "kinetic_energy": "O 53%, Si 31%, Li 16%", "motion": "bends Si₂O₇ groups"}, {"frequency_cm-1": 517, "symmetry": "A2", "relative_intensity": null, "raman_active": false, "kinetic_energy": "O 47%, Li 41%", "motion": "bends Si₂O₇ groups"}, {"frequency_cm-1": 537, "symmetry": "A1", "relative_intensity": null, "raman_active": true, "kinetic_energy": "O 41%, Li 41%, Si 19%", "motion": "bends Si₂O₇ groups"}, {"frequency_cm-1": 551, "symmetry": "E (⊥ c)", "relative_intensity": 31, "raman_active": true, "kinetic_energy": "Li 51%, O 39%"}, {"frequency_cm-1": 576, "symmetry": "B2 (∥ c)", "relative_intensity": 0, "raman_active": true, "kinetic_energy": "O 70%, Li 19%", "motion": "bends Si₂O₇ groups"}, {"frequency_cm-1": 578, "symmetry": "B1", "relative_intensity": null, "raman_active": true, "kinetic_energy": "Li 95%"}, {"frequency_cm-1": 600, "symmetry": "B2 (∥ c)", "relative_intensity": 8, "raman_active": true, "kinetic_energy": "Li 71%, O 21%"}, {"frequency_cm-1": 608, "symmetry": "E (⊥ c)", "relative_intensity": 11, "raman_active": true, "kinetic_energy": "Li 83%"}, {"frequency_cm-1": 610, "symmetry": "A2", "relative_intensity": null, "raman_active": false, "kinetic_energy": "Li 82%, O 17%"}, {"frequency_cm-1": 632, "symmetry": "E (⊥ c)", "relative_intensity": 9, "raman_active": true, "kinetic_energy": "Li 46%, O 45%"}, {"frequency_cm-1": 641, "symmetry": "A1", "relative_intensity": null, "raman_active": true, "kinetic_energy": "Li 70%, O 26%"}, {"frequency_cm-1": 669, "symmetry": "A1", "relative_intensity": null, "raman_active": true, "kinetic_energy": "Si 50%, O 42%", "motion": "stretches Si–O symmetrically"}, {"frequency_cm-1": 683, "symmetry": "B2 (∥ c)", "relative_intensity": 6, "raman_active": true, "kinetic_energy": "Si 48%, O 36%, Li 15%", "motion": "stretches Si–O symmetrically"}, {"frequency_cm-1": 862, "symmetry": "E (⊥ c)", "relative_intensity": 43, "raman_active": true, "kinetic_energy": "O 79%, Si 21%", "motion": "stretches Si–O"}, {"frequency_cm-1": 892, "symmetry": "E (⊥ c)", "relative_intensity": 33, "raman_active": true, "kinetic_energy": "O 81%", "motion": "stretches Si–O antisymmetrically"}, {"frequency_cm-1": 897, "symmetry": "A1", "relative_intensity": null, "raman_active": true, "kinetic_energy": "O 74%, Si 26%", "motion": "stretches Si–O"}, {"frequency_cm-1": 900, "symmetry": "B2 (∥ c)", "relative_intensity": 48, "raman_active": true, "kinetic_energy": "O 73%, Si 25%", "motion": "stretches Si–O"}, {"frequency_cm-1": 963, "symmetry": "E (⊥ c)", "relative_intensity": 78, "raman_active": true, "kinetic_energy": "O 63%, Si 37%", "motion": "stretches Si–O antisymmetrically"}, {"frequency_cm-1": 969, "symmetry": "B1", "relative_intensity": null, "raman_active": true, "kinetic_energy": "O 60%, Si 40%", "motion": "stretches Si–O antisymmetrically"}, {"frequency_cm-1": 980, "symmetry": "E (⊥ c)", "relative_intensity": 69, "raman_active": true, "kinetic_energy": "O 58%, Si 41%", "motion": "stretches Si–O antisymmetrically"}, {"frequency_cm-1": 1007, "symmetry": "A1", "relative_intensity": null, "raman_active": true, "kinetic_energy": "O 64%, Si 35%", "motion": "stretches Si–O"}, {"frequency_cm-1": 1009, "symmetry": "B2 (∥ c)", "relative_intensity": 50, "raman_active": true, "kinetic_energy": "O 61%, Si 37%", "motion": "stretches Si–O antisymmetrically"}, {"frequency_cm-1": 1065, "symmetry": "A2", "relative_intensity": null, "raman_active": false, "kinetic_energy": "O 59%, Si 40%", "motion": "stretches Si–O antisymmetrically"}]}, "ground_state": {"method": "r²SCAN", "program": "dft", "energy_above_hull_meV_per_atom": 16, "magnetic_order": "none"}, "notes_on_the_results": {"notes": ["The second strongest line, at 497 cm⁻¹, is 86% as strong as the strongest, so a small error could make them change places.", "The Born charges, as means over directions and each element's atoms, are 1.04 for Li, 2.85 for Si and −1.71 for O. A line's dipole needn't follow from the mean Born charges, since their principal values run from −2.80 to −1.13 for O."]}, "run_times": {"this_property": ["r²SCAN DFPT Γ-point phonons, permittivity and Born charges with their ground state (30 atoms, 45 k-points, further k-points of its own for the field's response): 2.9 min on 4 vCPUs (Intel Xeon 6975P-C)."]}}